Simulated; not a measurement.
{"formula": "Ba2Mg2Sb3", "space_group": "C2/m", "property": "Seebeck coefficient against doping and temperature", "of": {"carriers": "holes"}, "method": {"name": "Boltzmann equation at a constant relaxation time, on r²SCAN's bands with spin–orbit coupling and without rVV10", "program": "The DFT code and BoltzTraP2 26.3.1", "known_error": "In our tests on 18 doped crystals with gaps under 1 eV in r²SCAN, it missed 76 measured coefficients by 24 μV/K in the median, and nine in ten by under 100. Our checks add no k-points between the lines that a note describes, so a value can occasionally be off by several times what they show, above all where many bands cross near an edge, as in a supercell."}, "notes": ["The undoped values hang on the gap, and the coefficient above all on the assumption that electrons and holes have the same relaxation time. At 300 K they hold only for a perfect crystal, since a real one's defects can outnumber so few carriers.", "Each mass is that of one parabolic band with as many holes and the same conductivity or Seebeck coefficient. Those are of the holes alone, and count the undoped crystal's own among them. The Seebeck mass is null where no such band was found.", "While one sign of carrier conducts, the coefficient depends on how the relaxation time changes with energy, and not on its length. The second set of values has scattering in proportion to the density of states, which in doped crystals missed measurements by more, nearly always falling short, and sometimes had the wrong sign.", "The highest power factor is sought among the dopings of 10¹⁷ to 10²¹ per cm³ that give the coefficient the carriers' own sign, and leave the Fermi level within 0.5 eV of the gap.", "Doping only moves the Fermi level in the static crystal's bands, which is crude at 10²¹ per cm³. Phonon drag and polarons are left out, and whether the crystal can be so doped or so heated isn't calculated."], "caution": "Some of these results are doubtful; see the notes after them.", "values": {"net_doping_per_cm3": [1e+18, 1e+19, 1e+20, 1e+21], "seebeck_coefficient_microvolt_per_K": {"300 K": [501, 303, 114, -3], "600 K": [239, 356, 169, 12], "900 K": [64, 204, 198, 34]}, "seebeck_coefficient_with_scattering_by_density_of_states_microvolt_per_K": {"300 K": [485, 288, 100, -14], "600 K": [254, 337, 149, -20], "900 K": [105, 216, 175, -12]}, "seebeck_coefficient_by_axis_microvolt_per_K": {"best conducting": {"300 K": [501, 304, 114, -2], "600 K": [277, 359, 172, 9], "900 K": [98, 226, 202, 28]}, "second": {"300 K": [500, 302, 112, -29], "600 K": [184, 348, 160, -26], "900 K": [-3, 162, 181, -5]}, "third": {"300 K": [501, 303, 112, 70], "600 K": [39, 335, 175, 142], "900 K": [7, 99, 237, 170]}}, "conductivity_over_relaxation_time_1e18_per_ohm_m_s": {"300 K": [0.05, 0.5, 4.7, 20], "600 K": [0.093, 0.45, 4.2, 19], "900 K": [0.55, 0.68, 3.6, 19]}, "conductivity_over_relaxation_time_by_axis_1e18_per_ohm_m_s": {"best conducting": {"300 K": [0.1, 1.0, 9.7, 47], "600 K": [0.19, 0.94, 8.8, 45], "900 K": [1.1, 1.4, 7.8, 42]}, "second": {"300 K": [0.042, 0.42, 3.9, 8.8], "600 K": [0.08, 0.37, 3.3, 9.4], "900 K": [0.47, 0.55, 2.8, 9.4]}, "third": {"300 K": [0.0045, 0.044, 0.41, 2.6], "600 K": [0.013, 0.041, 0.37, 3.6], "900 K": [0.08, 0.086, 0.36, 4.5]}}, "undoped_seebeck_coefficient_microvolt_per_K": {"300 K": -11, "600 K": 26, "900 K": 44}, "undoped_seebeck_coefficient_with_scattering_by_density_of_states_microvolt_per_K": {"300 K": -47, "600 K": 61, "900 K": 88}, "undoped_seebeck_coefficient_by_axis_microvolt_per_K": {"best conducting": {"300 K": 97, "600 K": 75, "900 K": 77}, "second": {"300 K": -231, "600 K": -71, "900 K": -26}, "third": {"300 K": 48, "600 K": -22, "900 K": -2}}, "undoped_conductivity_over_relaxation_time_1e18_per_ohm_m_s": {"300 K": 0.00038, "600 K": 0.081, "900 K": 0.54}, "undoped_conductivity_over_relaxation_time_by_axis_1e18_per_ohm_m_s": {"best conducting": {"300 K": 0.00071, "600 K": 0.16, "900 K": 1.1}, "second": {"300 K": 0.00037, "600 K": 0.074, "900 K": 0.47}, "third": {"300 K": 6.5e-05, "600 K": 0.013, "900 K": 0.08}}, "undoped_carriers_of_each_sign_per_cm3": {"300 K": 3700000000000000.0, "600 K": 9.6e+17, "900 K": 7.9e+18}, "fermi_level_below_the_valence_band_top_eV": {"300 K": [-0.09, -0.03, 0.05, 0.36], "600 K": [-0.21, -0.11, 0.03, 0.35], "900 K": [-0.23, -0.18, -0.01, 0.33]}, "conductivity_mass_in_electron_masses": {"300 K": [0.56, 0.56, 0.6, 1.4], "600 K": [0.64, 0.64, 0.68, 1.5], "900 K": [0.74, 0.74, 0.78, 1.5]}, "seebeck_mass_in_electron_masses": {"300 K": [1.1, 1.0, 0.91, null], "600 K": [0.86, 0.85, 0.79, 0.2], "900 K": [0.74, 0.74, 0.7, 0.38]}, "highest_power_factor_over_relaxation_time_1e10_W_per_m_K2_s": {"300 K": 6.8, "600 K": 12, "900 K": 15}, "doping_at_that_power_factor_per_cm3": {"300 K": 5e+19, "600 K": 9e+19, "900 K": 1e+20}, "seebeck_coefficient_at_that_power_factor_microvolt_per_K": {"300 K": 171, "600 K": 176, "900 K": 177}, "gap_of_these_bands_eV": 0.47}, "structure": {"cell": {"a": 18.174, "b": 4.817, "c": 13.476, "beta": 126.14}, "sites": [["Ba", "4i", 0.1088, 0, 0.4554], ["Ba", "4i", 0.2327, 0, 0.8346], ["Mg", "4i", 0.0855, 0, 0.1526], ["Mg", "4i", 0.4636, 0, 0.1847], ["Sb", "4i", 0.111, 0, 0.9598], ["Sb", "4i", 0.3466, 0, 0.6992], ["Sb", "4i", 0.4252, 0, 0.3727]], "relaxed_in": "r²SCAN+rVV10", "starting_structure": "a calculated one from the Alexandria database"}, "ground_state": {"method": "r²SCAN+rVV10", "program": "dft", "energy_above_hull_meV_per_atom": 0, "magnetic_order": "none"}, "notes_on_the_results": {"notes": ["The undoped crystal's own electrons and holes change the coefficient by 10 μV/K or more up to 10¹⁸ per cm³ at 600 K and up to 10¹⁹ at 900 K, and the second set's often at heavier doping and lower temperature too. Those values hang on the gap, and on giving electrons and holes the same relaxation time. r²SCAN usually makes a gap too narrow. HSE06 gives these bands a gap of 0.68 eV.", "The bands have a gap of 0.47 eV, against a gap of 0.50 eV without spin–orbit coupling.", "Within 0.3 eV of their top, the valence bands have maxima at the zone-boundary point k = (1, 0, 0) (one valley). Here k is in the reciprocal axes of the conventional cell. Valleys with a barrier of under 15 meV between them count as one. Where two bands cross, the interpolation can make the crossing look like a valley.", "The sums count the calculated bands' states within 1.2 eV of the band edges, with BoltzTraP2's limit on the Fermi function's argument (fd._FD_XMAX) set to 60. For the second set, our script finds the mean squared velocity at each energy in bins of 0.005 meV, on up to eight randomly shifted k-meshes.", "BoltzTraP2 interpolated the bands from 736 k-points that symmetry leaves distinct, and misses further points near the edges by about 1 meV. The crystal's lattice planes lie up to 10.9 Å apart, so each k-point near a band edge was put on a line of 16 across the zone, at right angles to those planes. As a check, the sums were repeated with lines of half as many, and with a Fourier series that is smoother from one line to the next, each time with other random shifts. That changes the given tables of Seebeck coefficients and conductivities by 2% or less, with a coefficient's size taken as at least 86 μV/K and at most 500.", "The values without an axis are for grains of all orientations side by side. In so low a symmetry the axes are the conductivity's principal ones, which are found anew at each doping and temperature. It can conduct under 5% as well along the third as it does at best, so the coefficient there is of little use, and a few carriers of the other sign can set it.", "The remaining notes are on the crystal's structure and ground state.", "In r²SCAN+rVV10, a gap as narrow as this crystal's is often half the real one, or less."]}, "run_times": {"this_property": ["r²SCAN single point, 2 runs (14 atoms): 13 s (24 k-points) and 26 s (80 k-points) on 4 vCPUs (AMD EPYC).", "r²SCAN single point with band energies, 3 runs (14 atoms, 60 k-points): from 7 s (bands at 22 k-points) to 22 s (bands at 89 k-points) on 16 vCPUs (AMD EPYC), summing to 37 s.", "r²SCAN+SOC single point with band energies, 3 runs (14 atoms, 40 k-points): from 53 s (bands at 28 k-points) to 92 s (bands at 60 k-points) on 16 vCPUs, summing to 3.4 min.", "r²SCAN+SOC single point with band energies, 3 runs (14 atoms, 40 k-points): from 5.3 min to 7.4 min (both of those: bands at 190 k-points) on 16 vCPUs (Intel Xeon), summing to 18 min.", "BoltzTraP2, band interpolation and Boltzmann transport, 3 runs (14 atoms, 10 bands): from 6 s (374 irreducible k-points) to 10 s (736 irreducible k-points) on 4 vCPUs (AMD EPYC), summing to 24 s.", "BoltzTraP2, band interpolation and search for valleys (14 atoms, 10 bands, 173 irreducible k-points): 2 s on 4 vCPUs (AMD EPYC).", "Together these used 6.1 vCPU-hours."]}}